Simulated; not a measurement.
{"formula": "SrAg2TiS4", "space_group": "I222", "property": "effective masses", "method": {"name": "r²SCAN without spin–orbit coupling or phonons, as the bare bands' conductivity masses, averaged over each edge's carriers at 300 K", "program": "The DFT code and BoltzTraP2 26.3.1"}, "notes": ["A carrier's mass is the harmonic mean over directions.", "The distance to the next band is the least at one k-point, among the states within 0.1 eV of the edge.", "Coordinates of k are in the reciprocal axes of the conventional cell.", "The remaining notes are on the crystal's structure and ground state.", "r²SCAN puts Cu's and Ag's filled d levels too high, so such a compound's gap is typically 0.6 to 1.1 eV too narrow, and can close."], "caution": "Some of these results are doubtful; see the notes after them.", "values": {"electron_mass_mₑ": 1.2, "electron_masses_by_direction_mₑ": {"along c": 0.57, "along b": 2.6, "along a": 3.6}, "electron_density_of_states_mass_mₑ": 1.8, "effective_density_of_conduction_states_at_300_K_per_cm3": 6e+19, "conduction_bottom_at": "zone-boundary point k = (0, 0, 1)", "distance_to_the_next_conduction_band_eV": 0.06, "hole_mass_mₑ": 0.33, "hole_masses_by_direction_mₑ": {"along c": 0.21, "along a": 0.42, "along b": 0.51}, "hole_density_of_states_mass_mₑ": 0.34, "effective_density_of_valence_states_at_300_K_per_cm3": 5e+18, "valence_top_at": "zone-boundary point k = (0, 0, 1)", "distance_to_the_next_valence_band_eV": 1.76}, "structure": {"cell": {"a": 6.631, "b": 7.078, "c": 7.799}, "sites": [["Ag", "4i", 0, 0, 0.3118], ["Sr", "2b", 0.5, 0, 0], ["Ti", "2d", 0, 0.5, 0], ["S", "8k", 0.1899, 0.3065, 0.1687]], "relaxed_in": "r²SCAN", "starting_structure": "a calculated one from the Alexandria database"}, "ground_state": {"method": "r²SCAN", "program": "dft", "energy_above_hull_meV_per_atom": 17, "magnetic_order": "none"}, "notes_on_the_results": {"notes": ["The gap of these bands, 0.37 eV, is well under HSE06's with spin–orbit coupling, 1.02, so a light band's mass is probably too light."], "on_the_method": {"known_error": "These bands' gap is far from HSE06's, which our tests don't cover, and a light band's mass can then be off by a factor of two or more."}}, "run_times": {"this_property": ["r²SCAN single point with band energies, 3 runs (8 atoms, 5×5×5 k-mesh): from 17 s (bands at 73 k-points) to 19 s (bands at 119 k-points) on 4 vCPUs (AMD EPYC), summing to 55 s.", "r²SCAN single point with band energies, 3 runs (8 atoms, 5×5×5 k-mesh): from 10 s (bands at 320 k-points) to 14 s (bands at 204 k-points) on 16 vCPUs (AMD EPYC), summing to 36 s.", "BoltzTraP2, band interpolation and Boltzmann transport (8 atoms, 3 bands, 430 irreducible k-points): 15 s on 4 vCPUs (Intel Xeon).", "Together these used 14 vCPU-minutes."]}}